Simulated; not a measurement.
{"formula": "CsAtO3", "space_group": "R3m", "property": "spin–orbit splittings at the band edges", "method": {"name": "r²SCAN with spin–orbit coupling", "program": "dft", "known_error": "In our tests on 11 semiconductors with no atom heavier than tellurium, r²SCAN's split-off energies were typically 5% under the measured ones (in Carrier and Wei, arXiv:cond-mat/0403409), while its gaps are usually too narrow, and its spin splittings have had only one test against measurement (Sakano et al., arXiv:1205.3005)."}, "notes": ["The bands, and so the gap, were made self-consistent with spin–orbit coupling, with no atom moved.", "Coordinates of k are in the reciprocal axes of the conventional cell.", "The remaining notes are on the crystal's structure and ground state.", "Nearly all the compounds of At from which the hull is built are copies of like elements' compounds, so a missing competing phase is likelier than usual.", "Spin–orbit coupling, left out unless a result names it, is strong in At. In our r²SCAN tests it raised four astatides' formation energies by 0.2 eV per At atom, lowered KAtF₄'s by as much, and narrowed the astatides' gaps by up to 0.9 eV.", "The gap in r²SCAN is typically 20 to 30% too narrow, by our tests.", "With spin–orbit coupling a gap in r²SCAN is usually too narrow, so it needn't be nearer the real one than the gap without."], "structure": {"cell": {"a": 6.51, "c": 7.967}, "sites": [["Cs", "3a", 0, 0, 0], ["At", "3a", 0, 0, 0.4853], ["O", "9b", 0.1488, 0.8512, 0.3625]], "relaxed_in": "r²SCAN", "starting_structure": "a guess, made by putting other elements into another crystal's structure, with its cell estimated from like compounds, by learned potentials and a fit to DFT's volumes"}, "values": {"r²SCAN_gap_without_the_coupling_eV": 2.64, "r²SCAN_gap_with_the_coupling_eV": 1.75, "valence_top_at": "near k = (0.07, 0.85, 0.5)", "conduction_bottom_at": "near k = (0.07, 0.85, 0.5)", "valence_spin_splitting_meV": 260, "valence_spin_splitting_coefficient_α_eV_Å": 1.2, "conduction_spin_splitting_meV": 630, "conduction_spin_splitting_coefficient_α_eV_Å": 2.7}, "ground_state": {"method": "r²SCAN", "program": "dft", "energy_above_hull_meV_per_atom": 0, "magnetic_order": "none"}, "notes_on_the_results": {"notes": ["Without the coupling, the conduction edge at the zone-boundary point k = (0, 1, 0.5) has three levels within 665 meV. With it, the second pair of levels there lies 1.35 eV higher than the first, and the third 1.65 eV higher. The closest fit to one threefold level has a split-off energy of 1.42 eV. That doesn't count as a value, since levels so far apart may be unrelated, and fit by chance.", "Without the coupling, the valence edge isn't a threefold level that lies clear of the other bands, so it gets no split-off energy.", "Spins at the valence edge: the band's two branches lie 262 meV apart. The edge lies 0.141 Å⁻¹ from the zone-boundary point k = (0, 1, 0.5), where time reversal makes them meet, and 109 meV higher than the band there. Near that point they part by 2αk, with a linear coefficient α of 1.19 eV Å across [0 0 1] and next to nothing along it. The spins circle round the point at right angles to k, in Rashba's pattern. Their component along any one axis makes up at most 50% of their squared length, with each direction of k weighted by its splitting squared. Rashba's pattern makes up 100% of the spins' squared length, with the same weights.", "Spins at the conduction edge: the band's two branches lie 626 meV apart. The edge lies 0.137 Å⁻¹ from the zone-boundary point k = (0, 1, 0.5), where time reversal makes them meet, and 218 meV lower than the band there. Near that point they part by 2αk, with a linear coefficient α of 2.74 eV Å across [0 0 1] and next to nothing along it. The spins circle round the point at right angles to k, in Rashba's pattern. Their component along any one axis makes up at most 50% of their squared length, with each direction of k weighted by its splitting squared. Rashba's pattern makes up 100% of the spins' squared length, with the same weights."]}, "run_times": {"this_property": ["r²SCAN+SOC single point with band energies (5 atoms, 108 k-points, with a search for the band edges over many further k-points): 48 s on 16 vCPUs (Intel Xeon)."]}}